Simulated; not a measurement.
{"material": "amorphous Ge₄₆Sb₁₆Se₃₈", "family": "selector and phase-change alloys", "design": {"base": "Ge", "second": "Se", "second_percent": 38, "third": "Sb", "third_percent": 16, "fourth": null, "fourth_percent": 0}, "nominal_atomic_percent": {"Ge": 46.0, "Sb": 16.0, "Se": 38.0}, "method": "One cell of this glass, which learned potentials quenched from the melt and DFT then relaxed. One cell's values scatter about the glass's. The melts were cooled under a load, which was chosen to bring six trial glasses near their measured densities. So fast a quench leaves more disorder than a real glass has, and the composition may really crystallise or unmix. VASP then calculated the cells in r²SCAN+rVV10 at one k-point, without spin. A cell counts as relaxed if no force is over 0.15 eV/Å. A learned potential proposes how the ions follow a strain or a field, and directions in which it slides are pinned. That can leave one cell's modulus a fifth too high. The moduli are Voigt's averages, an upper bound. Neighbours are counted within 0.4 Å of the sum of their covalent radii but not across four-membered rings, and their means are over the atoms. The mean bond length averages each kind of bond's median. The formation energy is from the elements' crystals and molecules, whose runs had their own cutoff and k-meshes, with no correction. The electrons' responses are plain r²SCAN's. The spectrum is of independent electrons on a finer mesh, with the empty bands raised by HSE06's shift. Tauc's line is fitted where α is 100,000 to 400,000 per cm. The index is at 1550 nm, from that spectrum alone. The index leaves out the defects' absorption, below the Tauc gap or under 0.25 eV in r²SCAN. A nearly gapless cell's index can be a fifth from the others'.", "check_against_measurements": {"summary": "Against measurements on chalcogenide films and glasses, this method's mean error, and its root-mean-square error in a change, were: density 3% low and 4% (32 cases, and 1 with no value); Young's modulus 14% low and 20% (32 cases); index 7% high and 11% (18 cases); dielectric constant κ 4% high and 24% (8 cases, and 2 with no value); Tauc gap 22% low and 29% (27 cases). Over amorphous materials of all sorts, they were 1% high and 2% for 50 bond lengths, and 1% high and 13% for 53 coordination numbers. Between like materials the Tauc gap did no better than predicting no change. There were too few cases to judge dielectric constant κ. No formation energy or thermal conductivity was compared.", "properties": {"density": {"bar": "met", "least_change_taken_as_resolved": "10%"}, "Young's modulus": {"bar": "missed, with an error in a change of 20%, against a bar of 13% and 44% for predicting no change", "least_change_taken_as_resolved": "22%"}, "refractive index": {"bar": "missed, with an error in a change of 11%, against a bar of 3.5% and 22% for predicting no change", "least_change_taken_as_resolved": "13%"}, "mean bond length": {"bar": "missed, with an error in a change of 2.7% among films, against a bar of 2% and 22% for predicting no change", "least_change_taken_as_resolved": "4%"}, "mean coordination number": {"bar": "missed, with an error in a change of 13% (15% among films), against a bar of 10% and 69% for predicting no change", "least_change_taken_as_resolved": "17%"}}, "failed": {"Tauc gap, between like materials": "an error in a change of 29%, against a bar of 9% and 24% for predicting no change"}}, "atoms_in_the_cell": {"Ge": 46, "Sb": 16, "Se": 38}, "density_g_per_cm3": 5.157, "youngs_modulus_gpa": 35.776, "mean_coordination": 3.1, "mean_bond_length_angstrom": 2.533, "formation_energy_ev_per_atom": -0.055, "bulk_modulus_gpa": 26.433, "shear_modulus_gpa": 14.036, "failures": [], "structure_from_the_learned_potential": {"cubic_cell_side_angstrom": 13.927, "positions_angstrom": {"Ge": [[11.166, 1.74, 2.744], [1.938, 4.211, 2.466], [3.241, 13.796, 5.923], [7.043, 3.649, 4.619], [1.06, 0.338, 11.452], [6.707, 1.57, 1.622], [12.489, 11.536, 1.657], [7.202, 3.155, 9.2], [7.824, 11.891, 6.643], [1.339, 6.659, 13.399], [6.779, 12.865, 10.741], [10.384, 1.374, 6.486], [2.053, 5.275, 10.329], [7.97, 5.055, 7.807], [12.301, 9.017, 1.371], [5.978, 7.401, 10.624], [7.127, 13.37, 4.82], [2.097, 11.627, 2.356], [8.822, 2.006, 12.674], [10.304, 10.097, 4.518], [11.593, 11.642, 8.243], [7.855, 1.585, 5.818], [11.934, 8.123, 6.902], [5.668, 11.48, 7.833], [0.745, 8.367, 1.134], [5.519, 3.55, 11.167], [3.281, 2.05, 3.04], [11.294, 4.701, 9.227], [8.202, 6.937, 9.322], [4.709, 10.104, 4.693], [3.87, 13.17, 8.237], [1.54, 10.549, 0.223], [9.135, 2.062, 10.274], [13.721, 7.958, 8.603], [8.998, 2.812, 2.026], [2.187, 5.899, 6.736], [1.06, 7.843, 3.593], [8.995, 13.597, 9.907], [13.704, 5.56, 9.21], [9.621, 8.416, 7.894], [13.67, 12.878, 9.297], [2.834, 3.217, 11.467], [9.712, 13.125, 7.626], [4.845, 12.628, 4.406], [10.344, 12.1, 3.055], [4.742, 0.429, 10.295]], "Sb": [[10.675, 7.895, 3.1], [3.443, 10.647, 12.212], [13.243, 4.676, 2.001], [12.78, 3.101, 13.479], [9.623, 13.491, 13.603], [5.372, 10.657, 0.545], [12.736, 6.685, 4.737], [4.198, 13.201, 1.915], [11.793, 8.13, 11.187], [8.568, 7.562, 13.905], [3.024, 6.108, 4.134], [7.969, 9.657, 1.872], [2.092, 10.118, 4.533], [8.158, 9.388, 5.853], [5.957, 8.147, 3.308], [0.824, 12.597, 6.057]], "Se": [[0.152, 12.871, 2.971], [3.378, 13.301, 12.135], [6.289, 5.556, 12.202], [6.358, 1.452, 7.733], [7.125, 8.885, 12.274], [6.335, 10.661, 9.945], [7.215, 12.5, 13.054], [8.114, 12.983, 2.647], [13.516, 11.734, 13.368], [6.371, 5.419, 6.053], [3.119, 2.189, 5.448], [12.224, 10.413, 6.117], [2.923, 5.124, 0.447], [8.848, 4.694, 3.464], [12.239, 0.844, 0.808], [4.234, 8.427, 1.364], [13.15, 5.968, 12.465], [10.274, 4.74, 7.023], [13.857, 9.507, 10.438], [9.764, 3.835, 13.902], [6.421, 2.022, 12.952], [0.173, 4.649, 7.028], [2.637, 7.291, 11.503], [12.686, 3.064, 3.941], [11.47, 2.447, 9.931], [1.491, 2.155, 13.285], [1.82, 8.21, 7.42], [10.744, 9.299, 13.386], [3.646, 5.117, 8.521], [10.186, 10.067, 9.534], [1.957, 1.853, 9.697], [13.552, 0.582, 7.478], [5.001, 9.368, 6.955], [11.214, 13.924, 4.445], [5.427, 3.476, 2.709], [9.683, 5.626, 10.752], [1.896, 11.649, 8.416], [10.804, 12.946, 11.363]]}}, "structure_relaxed_by_dft": {"cubic_cell_side_angstrom": 13.872, "positions_angstrom": {"Ge": [[11.016, 1.708, 2.774], [1.904, 4.233, 2.516], [3.2, 13.779, 5.843], [6.971, 3.654, 4.562], [1.047, 0.09, 11.504], [6.606, 1.681, 1.545], [12.463, 11.497, 1.711], [7.303, 3.207, 9.197], [7.707, 11.809, 6.696], [1.306, 6.637, 13.376], [6.687, 12.866, 10.636], [10.2, 1.388, 6.481], [2.131, 5.061, 10.463], [8.138, 4.955, 7.692], [12.296, 8.981, 1.433], [6.205, 7.634, 10.651], [7.067, 13.254, 4.838], [2.094, 11.607, 2.348], [8.805, 1.99, 12.609], [10.244, 10.008, 4.525], [11.619, 11.626, 8.078], [7.712, 1.577, 5.78], [11.887, 7.996, 6.929], [5.467, 11.435, 7.818], [0.806, 8.36, 1.161], [5.621, 3.963, 11.181], [3.24, 2.08, 3.026], [11.369, 4.586, 9.173], [8.223, 6.831, 9.216], [4.664, 10.051, 4.595], [3.712, 13.192, 8.205], [1.563, 10.528, 0.191], [9.148, 1.956, 10.194], [13.687, 7.814, 8.672], [8.928, 2.878, 2.002], [2.291, 5.905, 6.811], [1.063, 7.843, 3.605], [8.975, 13.434, 9.898], [13.749, 5.406, 9.273], [9.582, 8.399, 7.844], [13.459, 13.294, 9.078], [2.889, 2.884, 11.713], [9.647, 13.045, 7.59], [4.807, 12.577, 4.367], [10.287, 12.019, 3.096], [4.724, 0.572, 10.178]], "Sb": [[10.598, 7.818, 3.077], [3.487, 10.57, 12.05], [13.146, 4.572, 2.017], [12.839, 2.908, 13.443], [9.434, 13.393, 13.591], [5.283, 10.545, 0.542], [12.695, 6.65, 4.713], [4.192, 13.221, 1.854], [11.73, 8.149, 11.278], [8.563, 7.233, 13.554], [3.046, 6.136, 4.168], [7.837, 9.381, 1.506], [2.04, 10.11, 4.562], [8.04, 9.329, 5.795], [5.915, 8.039, 3.236], [0.711, 12.7, 5.924]], "Se": [[0.191, 12.984, 2.865], [3.538, 13.237, 12.113], [6.285, 5.95, 12.563], [6.189, 1.645, 7.674], [7.949, 9.005, 11.794], [6.026, 10.627, 9.997], [6.963, 12.579, 12.988], [8.023, 12.742, 2.64], [13.478, 11.766, 13.369], [6.466, 5.45, 6.046], [3.176, 2.25, 5.434], [12.216, 10.257, 6.014], [2.821, 4.999, 0.411], [8.759, 4.77, 3.425], [11.942, 0.752, 0.776], [4.185, 8.254, 1.264], [13.049, 5.949, 12.515], [10.475, 4.718, 6.92], [13.779, 9.475, 10.42], [9.763, 3.827, 13.822], [6.408, 2.189, 12.885], [0.263, 4.682, 6.975], [2.642, 7.232, 11.51], [12.768, 2.82, 3.885], [11.491, 2.299, 9.825], [1.349, 1.747, 13.496], [1.85, 8.192, 7.51], [10.82, 9.379, 13.412], [3.672, 4.984, 8.586], [10.219, 10.092, 9.422], [1.692, 1.813, 9.829], [13.491, 0.89, 7.095], [4.975, 9.28, 6.891], [11.099, 13.843, 4.479], [5.355, 3.603, 2.646], [9.709, 5.517, 10.655], [1.654, 11.792, 8.415], [10.698, 12.735, 11.435]]}}, "run_times": ["melt and quench on a learned NEP in LAMMPS, and an anneal on PET-MAD-S 1.6, 6 runs (100 atoms): 921 to 1,628 s each on 4 vCPUs (AMD EPYC).", "r²SCAN+rVV10 relaxation in VASP, 6 runs (100 atoms): 739 to 1,120 s each on 16 vCPUs (AMD EPYC, Intel Xeon).", "r²SCAN response to a field in VASP, with no result, 2 runs: 130 to 5,190 s each on 16 vCPUs (AMD EPYC, Intel Xeon).", "r²SCAN+rVV10 elastic constants in VASP, 6 runs (100 atoms): 582 to 936 s each on 16 vCPUs (AMD EPYC, Intel Xeon).", "HSE06 levels in VASP, 4 runs (100 atoms): 95 to 155 s each on 16 vCPUs (AMD EPYC, Intel Xeon).", "r²SCAN optical spectrum in VASP, 4 runs (100 atoms): 285 to 610 s each on 16 vCPUs (AMD EPYC, Intel Xeon).", "r²SCAN response to a field in VASP, 2 runs (100 atoms): 1,699 to 2,162 s each on 16 vCPUs (AMD EPYC, Intel Xeon).", "r²SCAN+rVV10 force constants in VASP, 2 runs (100 atoms): 472 to 513 s each on 16 vCPUs (AMD EPYC)."]}